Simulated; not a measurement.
{"film": "amorphous Ga–Zn oxide (Ga:Zn = 1:5)", "defect": "one added H", "method": "Plane-wave PAW DFT in VASP 6.6.1, with the potentials In_d, Ga_d_GW, Zn, O and H, at 450 eV, in a periodic amorphous cell of about 72 metal atoms, made self-consistent at the one k-point (¼, ¼, ¼). Each run begins with a rough one in PBEsol, which in a charged cell gives a BRMIX warning, as it starts from neutral atoms. Every run is a single point at a structure that r²SCAN relaxed in our DFT code, in a cell that a learned potential had quenched. A defect's structure is a minimum from a search about one site. It needn't be the lowest there, nor its charge the stable one. The cell has one defect for about 100 O, and a uniform background cancels any charge. Its O are matched to the perfect film's by the least movement, which also names any vacant site, and a distance from the defect is from the nearest of that site and its H. r²SCAN and LAK are meta-GGAs, and HSE06 is a screened hybrid. A quadrupole coupling, as NMR sees it, is C_Q = eQV_zz/h, where V_zz is the largest principal value in size of the electric field gradient at the nucleus, with the atoms at rest and no spin. η is that tensor's asymmetry, from 0 to 1, and near 1 the sign of C_Q means little. Q is 2.85783 for ²H, −25.58 for ¹⁷O, 772 for ¹¹⁵In, 107 for ⁷¹Ga and 122 for ⁶⁷Zn, in mb (Pyykkö, Mol. Phys. 116, 1328, 2018), the last good to 8%. The cores are frozen, so their polarisation is left out. The atoms described are any H, any hydroxyl's O, the nearest metal to any H on metal and, where electrons are trapped, the nearby metal or pair of metals whose spheres gain most s electrons in r²SCAN. Beside an H, those must also match the metals that hold the electrons in our DFT code. If that leaves no O or no metal, the most changed one is added, which is that within 4 Å whose 1s level the defect moves most, up or down. In, Ga and Zn count as bonded to O within 2.65, 2.35 and 2.5 Å, and to H within 2.45, 2.2 and 2.25, and H to O within 1.3.", "film's_making": "The film is modelled by 7 cubic, periodic and stoichiometric cells of 150 atoms, with no surface and no hydrogen of their own. A learned potential cooled each from a melt, at 30 K/ps from 1,900 to 700 K, at no pressure. Most compositions were cooled more slowly, but those like this one then tend to crystallise. 1 more of this film's cells was dropped for beginning to crystallise. r²SCAN relaxed the cells to zero pressure, though a cube keeps a shear stress of about 1 GPa, and aged them: it put a vacancy (neutral, and +2) or a proton at each O, or a hydride beside each metal atom, relaxed, undid that and relaxed again, and kept any form that was over 0.04 eV lower with no O–O or metal–metal bond. A wider search can still find lower ones. A sputtered or ALD film isn't made so, and its structure may differ.", "known_errors": "Against PySCF's r²SCAN with all electrons in 11 small molecules, the gradients at In, Ga and Zn were on average 10 to 12% too small with the usual potentials, and 2 to 4% with semicore ones, which free the next s and p shells. With either they were about 4% too small at O, and 3% too large at H. In four cells of amorphous InGaZnO₄, semicore potentials raised In's by 10%, Ga's by 9% and Zn's by 4%. No value here is corrected for that. In five defects' cells with the usual potentials, a cutoff of 600 eV or four k-points moved an element's in r²SCAN by under 1% on average. No larger cell was tried, and no second code has repeated a film.", "lab_check": "Against seven measured couplings of Zn, Ga and O in crystalline oxides and hydroxides, r²SCAN's median miss was 20%, which misses our bar of 15%, LAK's 20% and HSE06's 18%. r²SCAN's were 20 to 26% too small at three Ga, 43% at the one Zn, and up to 17% too large at three O. With semicore potentials, which we tried afterwards, its median miss was 18%. We found none at In or H, or in a film.", "series": "Quadrupole couplings: added H atoms in amorphous Ga–Zn oxide (Ga:Zn = 1:5)", "cell": {"name": "cell 6, site 72, from a search of the whole cell", "atoms_with_no_defect": "Ga12 Zn60 O78", "side_Å": 12.24, "film's_density_g/cm³": 5.27}, "charge": "−1", "hydrogen_is": "a hydroxyl", "atoms_within_4_Å_of_the_defect_or_described_below,_by_their_numbers_in_this_cell,_xyz_in_Å": "H 150: 0.00 0.00 0.00; O 145: -0.17 0.98 0.04; O 131: -0.22 -1.74 -0.29; Zn 48: -1.32 1.15 -1.73; Zn 23: -1.43 1.31 1.54; Zn 31: 1.73 2.18 0.09; Zn 22: -2.09 -1.85 -0.88; Ga 6: -0.20 -2.75 1.25; Zn 55: 1.21 -2.61 -1.39; O 121: -2.78 -0.14 -1.59; O 86: 0.11 1.00 -3.10; O 148: 1.09 -2.09 2.36; O 96: -1.77 -0.01 3.00; O 107: 3.27 1.10 -0.63; O 72: 3.19 -1.38 0.57; Zn 34: -0.02 -0.85 3.48; O 98: 2.36 -1.39 -2.42; Zn 19: 1.09 2.17 2.78; Ga 8: 3.49 -0.67 -1.08; Zn 68: 2.88 -0.49 2.29; O 142: 1.46 0.38 3.40; O 143: -1.21 3.22 -1.63; O 77: -3.28 1.72 1.08; O 122: -3.45 -1.80 0.64; Zn 44: 2.05 4.15 1.62", "about_this_form": ["Unlike most, this form came from a search of the whole cell, and its H lies within 3.5 Å of the site.", "Its H is bonded as at charge +1, and metals nearby trap the two further electrons. Except in Ga-rich films with no In, such forms nearly always lie over their site's form at +1 in HSE06, even with the Fermi level at the conduction edge.", "The film doesn't go back once this defect is undone, so its changes include a lasting rearrangement."], "nuclei": [{"nucleus": "²H of atom 150", "is": "a hydroxyl's H", "neighbours_(and_how_many_O_each_metal_has)": "nearest O at 0.994 and 1.78 Å; its O has Zn at 1.98 Å (4 O), Zn at 2.12 Å (4 O), Zn at 2.25 Å (3 O)", "C_Q_MHz": {"r²SCAN": 0.212, "LAK": 0.211, "HSE06": 0.213}, "η": {"r²SCAN": 0.02, "LAK": 0.02, "HSE06": 0.02}}, {"nucleus": "¹⁷O of atom 145", "is": "a hydroxyl's O", "neighbours_(and_how_many_O_each_metal_has)": "Zn at 1.98 Å (4 O), Zn at 2.12 Å (4 O), Zn at 2.25 Å (3 O); H at 0.994 Å", "from_the_defect_Å": 0.99, "in_the_perfect_film": "Zn at 1.89 Å (4 O), Zn at 1.91 Å (4 O), Zn at 1.92 Å (4 O)", "moved_from_there_Å": 0.41, "in_the_perfect_film_in_r²SCAN": {"C_Q_MHz": 5.34, "η": 0.51}, "C_Q_MHz": {"r²SCAN": -4.12, "LAK": -4.38, "HSE06": -4.23}, "η": {"r²SCAN": 0.46, "LAK": 0.44, "HSE06": 0.43}}, {"nucleus": "⁶⁷Zn of atom 31", "is": "a metal with a share of the trapped electrons", "neighbours": "O at 2.01, 2.08 and 2.25 Å; nearest metal Zn at 2.52 Å", "from_the_defect_Å": 2.78, "in_the_perfect_film": "O at 1.92, 1.96, 2.00 and 2.08 Å; nearest metal Zn at 2.99 Å", "moved_from_there_Å": 0.19, "s_electrons_gained_in_r²SCAN": 0.07, "in_the_perfect_film_in_r²SCAN": {"C_Q_MHz": 22.8, "η": 0.42}, "C_Q_MHz": {"r²SCAN": -21.3, "LAK": -22.3, "HSE06": -22.6}, "η": {"r²SCAN": 0.36, "LAK": 0.35, "HSE06": 0.35}}, {"nucleus": "⁶⁷Zn of atom 44", "is": "a metal with a share of the trapped electrons", "neighbours": "O at 1.91, 1.97 and 2.25 Å; nearest metal Zn at 2.49 Å", "from_the_defect_Å": 4.9, "in_the_perfect_film": "O at 1.87, 1.88, 2.01 and 2.14 Å; nearest metal Zn at 2.76 Å", "moved_from_there_Å": 0.6, "s_electrons_gained_in_r²SCAN": 0.06, "in_the_perfect_film_in_r²SCAN": {"C_Q_MHz": 34.4, "η": 0.73}, "C_Q_MHz": {"r²SCAN": 31.8, "LAK": 32.5, "HSE06": 33.1}, "η": {"r²SCAN": 0.25, "LAK": 0.25, "HSE06": 0.27}}], "other_atoms_within_4_Å": {"columns": "the atom (and its neighbours), its distance from the defect in Å, C_Q in MHz in the perfect film in r²SCAN, the same here in r²SCAN, LAK and HSE06, and η here in r²SCAN", "rows": ["O 131 (GaZn2) 1.78 4.63 3.14 3.01 3.24 0.24", "Zn 48 (4 O) 2.46 29.8 -20.1 -20.5 -20.9 0.59", "Zn 23 (4 O) 2.47 -21.8 14.9 15.2 15.2 0.18", "Zn 22 (4 O) 2.93 15.1 12.2 12.5 12.6 0.83", "Ga 6 (4 O) 3.02 17.2 17.7 17.6 18.4 0.38", "Zn 55 (4 O) 3.19 10.4 5.7 5.9 5.8 0.48", "O 121 (Zn4) 3.20 1.75 -1.73 -1.73 -1.74 0.89", "O 86 (Zn4) 3.26 -1.82 2.29 2.10 2.39 0.79", "O 148 (GaZn3) 3.34 3.12 3.48 3.32 3.55 0.74", "O 96 (GaZn3) 3.49 1.84 -1.69 1.66 -1.74 0.93", "O 107 (GaZn3) 3.50 2.77 2.98 2.94 3.01 0.54", "O 72 (Ga2Zn) 3.52 5.28 5.12 4.84 5.29 0.23", "Zn 34 (4 O) 3.58 16.2 14.6 14.8 -15.0 1.00", "O 98 (GaZn3) 3.66 2.05 2.09 1.92 2.17 0.55", "Zn 19 (3 O, was 4 O) 3.70 16.6 19.0 19.8 19.6 0.93", "Ga 8 (4 O) 3.71 -12.0 -14.3 -14.3 -14.9 0.12", "Zn 68 (5 O, was 4 O) 3.71 40.4 19.9 20.4 20.1 0.84", "O 142 (Zn4) 3.72 -1.73 -1.14 -1.14 -1.14 0.85", "O 143 (GaZn3) 3.80 3.27 -2.86 -2.68 -3.00 0.89", "O 77 (Zn4) 3.86 3.61 3.12 2.96 3.21 0.23", "O 122 (GaZn3) 3.94 3.11 2.44 2.34 2.50 0.27"]}, "run_times": ["r²SCAN ground state, with core levels and field gradients, in VASP, 2 runs (150 to 151 atoms): 319 to 452 s each on 16 vCPUs (AMD EPYC, Intel Xeon).", "LAK ground state, with core levels and field gradients, in VASP (151 atoms): 450 s on 16 vCPUs (AMD EPYC).", "HSE06 ground state, with core levels and field gradients, in VASP (151 atoms): 2,549 s on 16 vCPUs (Intel Xeon)."]}